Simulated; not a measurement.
{"formula": "NaBiWTeO8", "space_group": "I-4", "property": "effective masses", "method": {"name": "r²SCAN without spin–orbit coupling or phonons, as the bare bands' conductivity masses, averaged over each edge's carriers at 300 K", "program": "The DFT code and BoltzTraP2 26.3.1"}, "notes": ["A carrier's mass is the harmonic mean over directions.", "The distance to the next band is the least at one k-point, among the states within 0.1 eV of the edge.", "Spin–orbit coupling on its heavy atoms can change the masses markedly.", "Coordinates of k are in the reciprocal axes of the conventional cell.", "The remaining notes are on the crystal's structure and ground state.", "With spin–orbit coupling a gap in r²SCAN is usually too narrow, so it needn't be nearer the real one than the gap without."], "caution": "Some of these results are doubtful; see the notes after them.", "structure": {"cell": {"a": 5.3, "c": 11.414}, "sites": [["Na", "2a", 0, 0, 0], ["Bi", "2c", 0, 0.5, 0.25], ["W", "2b", 0, 0, 0.5], ["Te", "2d", 0, 0.5, 0.75], ["O", "8g", 0.1501, 0.238, 0.413], ["O", "8g", 0.1637, 0.742, 0.8355]], "relaxed_in": "r²SCAN", "starting_structure": "a calculated one from the Open Quantum Materials Database"}, "values": {"electron_mass_mₑ": 2.6, "electron_masses_by_direction_mₑ": {"in the ab plane": 1.9, "along c": 13}, "electron_density_of_states_mass_mₑ": 6.9, "effective_density_of_conduction_states_at_300_K_per_cm3": 4.5e+20, "conduction_bottom_at": "zone-boundary point k = (0.5, 0, 0.5)", "distance_to_the_next_conduction_band_eV": 1.0, "hole_mass_mₑ": 5.3, "hole_masses_by_direction_mₑ": {"in the ab plane": 4.5, "along c": 8.1}, "hole_density_of_states_mass_mₑ": 13, "effective_density_of_valence_states_at_300_K_per_cm3": 1.2e+21, "valence_top_at": "zone-boundary point k = (0.5, 0, 0.5)", "distance_to_the_next_valence_band_eV": 0.3}, "ground_state": {"method": "r²SCAN", "program": "dft", "energy_above_hull_meV_per_atom": 36, "magnetic_order": "none"}, "notes_on_the_results": {"notes": ["The remaining notes are on the crystal's structure and ground state.", "Without spin–orbit coupling, a wide gap in r²SCAN of an oxide of Bi is typically within about 10% of the measured edge of absorption."], "on_the_method": {"known_error": "We have no test on bands as narrow as its holes', whose masses depend strongly on the functional, and whose real carriers often hop as small polarons."}}, "run_times": {"this_property": ["r²SCAN single point with band energies (12 atoms, 75 k-points, bands at 67 k-points): 24 s on 4 vCPUs (Intel Xeon).", "r²SCAN single point with band energies, 4 runs (12 atoms, 75 k-points): from 8 s (bands at 262 k-points) to 49 s (bands at 320 k-points) on 16 vCPUs, summing to 1.8 min.", "BoltzTraP2, band interpolation and Boltzmann transport (12 atoms, 5 bands, 572 irreducible k-points): 6 s on 4 vCPUs (AMD EPYC).", "Together these used 31 vCPU-minutes."]}}